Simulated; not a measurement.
{"formula": "Hf3Mn4Si4", "space_group": "Immm", "property": "plasma frequency and Fermi velocity", "method": {"name": "r²SCAN", "program": "The DFT code and BoltzTraP2 26.3.1", "known_error": "In our tests on 28 metals, its plasma frequencies missed the measured ones by 13% in the median and were mostly too high, most of all in the magnets Fe and FeSn, at 1.7 and 2.6 times the measured."}, "notes": ["BoltzTraP2 interpolated the bands from 5352 irreducible k-points. The sums over the Fermi surface are at 300 K, without spin–orbit coupling. The plasma frequency is Drude's, unscreened. All electrons are taken to have one mean free path λ, which isn't calculated. Correlations that make electrons heavier are left out.", "These are the figures of the magnetic order that is given, and can change much with that order.", "The remaining notes are on the crystal's structure and ground state.", "r²SCAN can give a metal moments that are too large, or that the real one lacks, and can choose the wrong order."], "caution": "The crystal's structure or ground state is in some doubt; see the notes after the results.", "structure": {"cell": {"a": 3.814, "b": 6.714, "c": 12.969}, "sites": [["Hf", "2a", 0, 0, 0], ["Hf", "4j", 0.5, 0, 0.3763], ["Mn", "8l", 0, 0.3066, 0.3264], ["Si", "4h", 0, 0.1883, 0.5], ["Si", "4i", 0, 0, 0.22]], "relaxed_in": "r²SCAN", "starting_structure": "a calculated one from the Alexandria database"}, "values": {"plasma_frequency_eV": 1.52, "rms_fermi_velocity_1e5_m_per_s": 1.82, "resistivity_times_mean_free_path_1e-16_ohm_m2": 42.6, "lowest_plasma_frequency_eV": 0.85, "highest_plasma_frequency_eV": 1.91, "resistivity_times_mean_free_path_along_best_axis_1e-16_ohm_m2": 29.2, "resistivity_times_mean_free_path_along_worst_axis_1e-16_ohm_m2": 110}, "ground_state": {"method": "r²SCAN", "program": "dft", "energy_above_hull_meV_per_atom": 49, "magnetic_order": "antiferromagnetic"}, "notes_on_the_results": {"notes": ["The plasma frequency is 1.91 eV along a, 1.60 along b and 0.85 along c, with a root mean square of 1.52. On their own k-mesh, these sums have 0.40 states per eV and atom at the Fermi level.", "The resistivity times λ is 29.2 × 10⁻¹⁶ Ω m² along a, 36.8 along b and 110 along c, with a harmonic mean of 42.6.", "The remaining notes are on the crystal's structure and ground state.", "Against the structure on which the magnetic orders were first compared, the lowest one's relaxation strains the crystal by up to 2.7% and shifts atoms by up to 0.04 Å."]}, "run_times": {"this_property": ["r²SCAN single point with band energies, 28 runs (22 atoms, 270 k-points, spin-polarised): from 43 s (bands at 50 k-points) to 2.4 min (bands at 320 k-points) on 16 vCPUs (AMD EPYC), summing to 44 min.", "BoltzTraP2, band interpolation and Boltzmann transport, 5 runs (22 atoms): from 4 s (20 bands, 50 irreducible k-points) to 30 s (22 bands, 1,930 irreducible k-points) on 4 vCPUs (AMD EPYC), summing to 53 s.", "BoltzTraP2, band interpolation and Boltzmann transport (22 atoms, 22 bands, 5,352 irreducible k-points): 2.5 min on 32 vCPUs (Intel Xeon).", "Together these used 13 vCPU-hours."]}}